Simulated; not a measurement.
{"formula": "LiTmSiO4", "space_group": "Pnma", "property": "orbital make-up of the electronic states", "method": {"name": "r²SCAN, with Löwdin's projections of the states", "program": "our DFT code", "known_error": "In our tests on 61 crystals, our DFT code and VASP agreed within 0.05 eV on a centre and 1 point on a share nine times in ten, but another choice of orbitals often changes a share by 10 to 60% of itself, and typically moves a centre by 0.1 eV, or by 0.3 for an early metal's d and 0.7 for a metal's p."}, "notes": ["Our DFT code projects the states on free atoms' orbitals, made orthogonal by Löwdin's method, and our own script averages over energy, so counts and shares are approximate.", "A shell's centre is the mean energy of the middle 80% of its filled states, over all its element's atoms, and its marks are the means around their 10% and 90% points. Its count includes its share of the bonds, so a formally empty shell has one too.", "What a shell has below the lowest energy that is counted, as in the 2s bands of N, O and F, is left out, so its count can be short.", "Energies are from the valence-band top, and states are counted down to −12 eV. A shell may have gaps between its marks, so its centre is a mean and needn't be a level. Weight in a distant band can pull a mark far out, and the centre too.", "The shares of the highest filled and the lowest empty state are means over any states that are degenerate with them. Those within 0.3 eV can differ, since a flatter band nearby can outweigh that state.", "The d shell of Tm is wide enough to take in part of the neighbours' states, so its weight in the filled states can be too high.", "The remaining notes are on the crystal's structure and ground state.", "A real form can lie above another if it is made at high pressure or temperature. DFT can also misrank two forms, as r²SCAN puts rutile above anatase, and hcp Co above bcc.", "Tm is calculated as trivalent, with its 4f electrons held in the core, so their moment and levels are left out. Its PAW file is pslibrary's, regenerated with an added f projector that was set by agreement with VASP.", "Tm's empty 4f level may really lie below the conduction band, and narrow the gap.", "The gap in r²SCAN is usually too narrow, unless a real 4f level lies inside it."], "caution": "Some of these results are doubtful; see the notes after them.", "structure": {"cell": {"a": 10.71, "b": 6.21, "c": 4.88}, "sites": [["Li", "4a", 0, 0, 0], ["Tm", "4c", 0.2232, 0.25, 0.4761], ["Si", "4c", 0.413, 0.25, 0.9138], ["O", "4c", 0.052, 0.25, 0.7166], ["O", "4c", 0.4037, 0.25, 0.2423], ["O", "8d", 0.1621, 0.5455, 0.2706]], "relaxed_in": "r²SCAN", "starting_structure": "a calculated one from the Materials Project"}, "values": {"filled_shells": {"Tm 5d": {"electrons_per_atom": 1.2, "centre_eV": -2.81, "lower_mark_eV": -4.9, "upper_mark_eV": -1.0}, "Si 3p": {"electrons_per_atom": 0.9, "centre_eV": -3.68, "lower_mark_eV": -4.3, "upper_mark_eV": -2.1}, "O 2p": {"electrons_per_atom": 5.1, "centre_eV": -2.08, "lower_mark_eV": -4.5, "upper_mark_eV": -0.5}}, "shares_within_0.3_eV_of_the_valence_band_top_percent": {"O 2p": 97, "Tm 5d": 1, "the rest": 2}, "shares_within_0.3_eV_of_the_conduction_band_bottom_percent": {"Tm 5d": 17, "O 2p": 4, "Si 3p": 2, "the rest": 77}, "shares_of_the_highest_filled_state_percent": {"O 2p": 98, "the rest": 1}, "shares_of_the_lowest_empty_state_percent": {"Tm 5d": 14, "O 2p": 2, "Si 3p": 1, "the rest": 82}}, "ground_state": {"method": "r²SCAN", "program": "our DFT code", "energy_above_hull_meV_per_atom": 9, "magnetic_order_without_4f_moments": "none"}, "notes_on_the_results": {"notes": ["The rest of the states lies in shells that aren't named, such as most elements' outer s, or in no orbital, as between the atoms. At the conduction-band bottom it is so large that the named shells are a poor description. Most metals' empty p shells aren't projected on, so their neighbours' counts and shares take in part of that weight.", "The remaining notes are on the crystal's structure and ground state.", "The crystal lies 9 meV per atom above another structure of this formula, one built by analogy with a form of LiYSiO₄, in space group P2_1/c."]}, "run_times": {"this_property": ["Our DFT code, r²SCAN single point with density of states (28 atoms, 60 k-points, 648-point k-mesh for the density of states): 39 s on 16 vCPUs (AMD EPYC)."]}}